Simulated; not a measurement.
{"material": "Rh₂Si on α-Ga₂O₃(11-20)", "family": "contacts to zinc oxide and gallium oxide", "design": {"semiconductor": "alpha-Ga2O3", "face": "(11-20)", "contact": "Rh2Si"}, "name": "Rh₂Si on α-Ga₂O₃(11-20)", "semiconductor": "alpha-Ga2O3", "semiconductor_face": "(11-20)", "contact": "Rh2Si", "contact_structure": "Co₂Si type", "contact_space_group": "Pnma", "spin": "none, so any magnetic order is left out", "terminating_element": null, "segregated_element": null, "method": "Periodic cells of alternating semiconductor and contact, each with two interfaces and its own orientation of the contact, which takes the strain. The learned potential PET-MAD chose each cell's endings and arrangement. Our DFT code then relaxed all but the semiconductor's middle in r²SCAN (PAW, 480 eV). A barrier joins r²SCAN's Fermi level to the bulk's HSE06 band edges through the electrostatic potential in that middle, with spin–orbit coupling in the valence edge. It and the interface energy are means of the cell's two interfaces. The interface energy is against the bulk semiconductor and the strained contact, whose strain energy is the learned potential's, at the chemical potentials given, which are in the middle of any range that is left free, and against the pure element for any added atoms. That with no reservoir has each cell at the potentials that favour it least, of those that the two crystals allow. A relaxation has settled once its forces are under 0.12 eV/Å and the next step promises under 0.03 eV, or once they are under 0.35 eV/Å and two steps have gained under 0.03 eV.", "check_against_measurements": {"summary": "This method failed its comparison with measurements on such contacts. Against published electron barriers of 28 contacts on ZnO and β-Ga₂O₃, it was 0.57 eV off (root mean square), and 0.28 eV too low on average. The difference between two contacts was 0.75 eV off, which is worse than the 0.25 eV of predicting none, as it makes barriers vary with the metal far more than measured ones do. Compounds and interface energies are unchecked. That comparison came before the search was made to favour stoichiometric faces, and a rerun of most of its cases was still worse than predicting none. The calculated gaps of ZnO and β-Ga₂O₃ are only 2.50 and 4.19 eV, against a measured 3.35 (as quoted in Allen's thesis, University of Canterbury, 2008) and 4.88 (as quoted by Mock et al., Physical Review B 96, 245205, 2017), so hole barriers are probably too low. So these values are this method's, and aren't known to be a real contact's.", "properties": {}}, "notes": ["with one cell, the barrier is that of the arrangement found, and another search could give a different one", "every interface is clean and at 0 K; the search lets the outer 3 to 4 Å of each crystal mix, which for a reactive metal can take up most or all of the contact, as that may be only 11 Å thick", "the search is short and can miss the lowest arrangement, and the barriers have no image lowering or band bending", "the k-mesh is shifted to leave out the zone's centre, so states at a band's very edge aren't sampled; a negative barrier means that the Fermi level lies in the band, and its size is rough", "VASP supplied the band edges' small steps from the k-mesh to the true extrema, and the spin–orbit shift", "in choosing the cells, any more or less O than a stoichiometric face has was priced at whichever end of the semiconductor's range of chemical potentials favours it least"], "electron_barrier_eV": 0.8, "hole_barrier_eV": 3.82, "hse06_band_gap_eV": 4.62, "interface_energy_J_per_m2": 1.54, "interface_energy_with_no_reservoir_J_per_m2": 2.83, "values_are": "means over the cells", "cells_without_a_result": 0, "barrier_standard_error_eV": 0.31, "barrier_standard_error_is": "from the difference between a cell's two interfaces", "chemical_potentials_against_the_elements_eV": {"Ga": -2.59, "O": -1.72, "Rh": -0.56, "Si": -1.12}, "cells": [{"contact_face": "(010)", "contact_strains_percent": [2.7, -6.3], "area_angstrom2": 38.7, "formula": "Ga36O55Rh24Si16", "electron_barrier_eV": 0.8, "hole_barrier_eV": 3.82, "interface_energy_J_per_m2": 1.54, "rough_electron_barriers_at_the_semiconductors_upper_and_lower_faces_from_the_field_in_its_middle_eV": [1.11, 0.5], "k_mesh": [6, 4, 1], "largest_force_eV_per_angstrom": 0.084, "relaxation_settled": true, "thickest_mixed_layer_angstrom": 0.0, "contact_atoms": 40, "contact_atoms_over_3.6_angstrom_from_the_semiconductors": 20, "structure_from_the_learned_potential": {"lattice_angstrom": [[5.325, 0.0, 0.0], [0.659, 7.264, 0.0], [-0.457, 1.297, 36.906]], "species": ["Si", "Rh", "Si", "Rh", "Rh", "Rh", "Rh", "Si", "Si", "Si", "Rh", "O", "O", "O", "O", "Ga", "Ga", "Ga", "Ga", "O", "O", "O", "O", "O", "O", "Ga", "Ga", "Ga", "Ga", "O", "O", "O", "O", "O", "O", "Ga", "Ga", "Ga", "Ga", "O", "O", "O", "O", "O", "O", "Ga", "Ga", "Ga", "Ga", "O", "O", "O", "O", "O", "O", "Ga", "Ga", "Ga", "Ga", "O", "O", "O", "O", "O", "O", "Ga", "Ga", "Ga", "Ga", "O", "O", "O", "O", "O", "O", "Ga", "Ga", "Ga", "Ga", "O", "O", "O", "O", "O", "O", "Ga", "Ga", "Ga", "Ga", "O", "O", "O", "O", "O", "O", "Ga", "Ga", "Ga", "Ga", "O", "O", "O", "Rh", "Rh", "Si", "Si", "Si", "Rh", "Rh", "Rh", "Rh", "Si", "Si", "Rh", "Si", "Rh", "Si", "Rh", "Rh", "Si", "Rh", "Rh", "Rh", "Si", "Rh", "Rh", "Si", "Rh", "Si", "Rh", "Rh"], "cartesian_positions_angstrom": [[0.685, 2.028, -15.824], [2.461, 7.141, -15.741], [4.042, 4.314, -15.712], [1.696, 4.274, -15.61], [5.114, 6.392, -15.407], [3.609, 1.973, -15.242], [5.144, 3.795, -13.697], [1.984, 2.773, -13.689], [1.436, 5.878, -13.692], [2.94, 0.062, -13.686], [0.466, 1.027, -13.558], [3.043, 5.77, -12.976], [0.659, 5.346, -12.193], [3.67, 0.479, -12.178], [2.464, 3.113, -12.106], [4.392, 2.68, -11.643], [1.574, 0.985, -11.23], [4.489, 6.145, -11.168], [2.104, 4.68, -11.058], [3.984, 4.382, -10.536], [2.508, 6.505, -10.438], [5.418, 1.82, -10.296], [2.722, 1.765, -9.821], [5.184, 6.574, -9.494], [1.221, 4.299, -9.472], [4.214, 1.109, -8.806], [4.66, 4.671, -8.695], [1.36, 2.533, -8.714], [1.701, 6.256, -8.659], [4.751, 2.904, -8.013], [0.861, 0.741, -7.972], [3.182, 5.449, -7.779], [0.511, 5.443, -7.229], [3.526, 0.716, -7.044], [2.121, 2.924, -7.009], [4.356, 6.231, -6.236], [4.019, 2.568, -6.236], [1.982, 4.67, -6.213], [1.634, 1.054, -6.219], [3.878, 4.346, -5.503], [2.451, 6.543, -5.5], [5.487, 1.816, -5.271], [2.826, 1.81, -4.742], [1.204, 4.342, -4.507], [5.116, 6.556, -4.517], [1.357, 2.582, -3.738], [4.298, 1.05, -3.738], [4.627, 4.682, -3.738], [1.687, 6.214, -3.738], [0.873, 0.713, -2.982], [4.781, 2.919, -2.982], [3.157, 5.448, -2.76], [5.819, 5.448, -2.225], [3.536, 0.713, -2.003], [2.119, 2.919, -2.003], [4.349, 6.214, -1.246], [1.965, 4.682, -1.246], [1.635, 1.05, -1.246], [4.019, 2.582, -1.246], [3.865, 4.345, -0.489], [2.449, 6.551, -0.489], [5.49, 1.816, -0.267], [2.827, 1.816, 0.267], [1.203, 4.345, 0.489], [5.111, 6.551, 0.489], [1.357, 2.582, 1.246], [4.298, 1.05, 1.246], [4.627, 4.682, 1.246], [1.687, 6.214, 1.246], [0.873, 0.713, 2.003], [4.781, 2.919, 2.003], [3.157, 5.448, 2.225], [0.494, 5.448, 2.76], [3.536, 0.713, 2.982], [2.119, 2.919, 2.982], [4.349, 6.214, 3.738], [1.965, 4.682, 3.738], [1.635, 1.05, 3.738], [4.019, 2.582, 3.738], [3.867, 4.341, 4.491], [2.464, 6.553, 4.55], [5.493, 1.817, 4.739], [2.825, 1.809, 5.264], [1.229, 4.341, 5.506], [5.153, 6.53, 5.472], [4.312, 1.016, 6.176], [1.36, 2.579, 6.206], [4.637, 4.715, 6.192], [1.758, 6.168, 6.334], [4.711, 2.966, 6.961], [0.846, 0.73, 7.05], [3.246, 5.473, 7.262], [0.524, 5.463, 7.781], [3.615, 0.758, 7.934], [1.948, 2.919, 8.039], [3.758, 2.579, 8.582], [4.281, 6.282, 8.607], [0.888, 1.402, 8.817], [0.923, 4.319, 9.212], [1.95, 7.088, 9.942], [2.506, 4.268, 10.267], [2.916, 1.734, 10.3], [5.167, 2.584, 10.751], [4.462, 5.538, 10.95], [2.614, 0.226, 11.062], [2.11, 2.961, 11.236], [0.773, 7.084, 11.29], [1.287, 1.123, 12.866], [1.077, 5.521, 13.149], [3.911, 0.355, 13.115], [3.276, 3.191, 13.189], [3.45, 5.537, 13.249], [0.306, 3.282, 13.192], [1.773, 3.918, 15.275], [2.722, 1.769, 15.196], [5.091, 1.915, 15.139], [5.701, 6.781, 15.16], [2.704, 6.781, 15.156], [4.525, 4.705, 15.236], [0.44, 3.275, 17.228], [0.99, 5.623, 17.229], [3.847, 0.316, 17.175], [3.435, 3.044, 17.202], [3.312, 5.447, 17.184], [1.282, 1.107, 17.261], [1.823, 3.89, 19.198], [2.648, 1.735, 19.208], [4.914, 1.947, 19.239], [5.768, 6.855, 19.27], [2.798, 6.685, 19.213], [4.589, 4.707, 19.243]]}, "structure_relaxed_in_r2scan": {"lattice_angstrom": [[5.325, 0.0, 0.0], [0.659, 7.264, 0.0], [-0.477, 1.311, 36.88]], "species": ["Si", "Rh", "Si", "Rh", "Rh", "Rh", "Rh", "Si", "Si", "Si", "Rh", "O", "O", "O", "O", "Ga", "Ga", "Ga", "Ga", "O", "O", "O", "O", "O", "O", "Ga", "Ga", "Ga", "Ga", "O", "O", "O", "O", "O", "O", "Ga", "Ga", "Ga", "Ga", "O", "O", "O", "O", "O", "O", "Ga", "Ga", "Ga", "Ga", "O", "O", "O", "O", "O", "O", "Ga", "Ga", "Ga", "Ga", "O", "O", "O", "O", "O", "O", "Ga", "Ga", "Ga", "Ga", "O", "O", "O", "O", "O", "O", "Ga", "Ga", "Ga", "Ga", "O", "O", "O", "O", "O", "O", "Ga", "Ga", "Ga", "Ga", "O", "O", "O", "O", "O", "O", "Ga", "Ga", "Ga", "Ga", "O", "O", "O", "Rh", "Rh", "Si", "Si", "Si", "Rh", "Rh", "Rh", "Rh", "Si", "Si", "Rh", "Si", "Rh", "Si", "Rh", "Rh", "Si", "Rh", "Rh", "Rh", "Si", "Rh", "Rh", "Si", "Rh", "Si", "Rh", "Rh"], "cartesian_positions_angstrom": [[0.724, 2.014, -15.814], [2.482, 7.115, -15.663], [4.06, 4.352, -15.694], [1.723, 4.304, -15.575], [5.125, 6.416, -15.313], [3.631, 1.976, -15.232], [5.157, 3.809, -13.671], [1.995, 2.808, -13.68], [1.47, 5.905, -13.657], [2.982, 0.079, -13.646], [0.508, 1.06, -13.526], [3.066, 5.796, -12.91], [0.69, 5.381, -12.164], [3.648, 0.499, -12.102], [2.483, 3.152, -12.101], [4.403, 2.625, -11.667], [1.576, 0.966, -11.226], [4.506, 6.133, -11.163], [2.126, 4.69, -11.038], [3.998, 4.387, -10.507], [2.503, 6.504, -10.386], [5.413, 1.816, -10.251], [2.708, 1.765, -9.789], [5.17, 6.568, -9.46], [1.234, 4.305, -9.439], [4.201, 1.111, -8.812], [4.655, 4.674, -8.699], [1.341, 2.529, -8.716], [1.695, 6.259, -8.652], [4.745, 2.914, -7.986], [0.854, 0.736, -7.938], [3.178, 5.448, -7.739], [0.51, 5.441, -7.2], [3.526, 0.722, -7.02], [2.113, 2.916, -6.986], [4.355, 6.23, -6.238], [4.017, 2.568, -6.236], [1.982, 4.668, -6.217], [1.633, 1.054, -6.219], [3.874, 4.339, -5.481], [2.455, 6.548, -5.477], [5.484, 1.815, -5.25], [2.825, 1.81, -4.721], [1.204, 4.344, -4.493], [5.112, 6.552, -4.502], [1.357, 2.582, -3.738], [4.298, 1.05, -3.738], [4.627, 4.682, -3.738], [1.687, 6.214, -3.738], [0.873, 0.713, -2.982], [4.781, 2.919, -2.982], [3.157, 5.448, -2.76], [5.819, 5.448, -2.225], [3.536, 0.713, -2.003], [2.119, 2.919, -2.003], [4.349, 6.214, -1.246], [1.965, 4.682, -1.246], [1.635, 1.05, -1.246], [4.019, 2.582, -1.246], [3.865, 4.345, -0.489], [2.449, 6.551, -0.489], [5.49, 1.816, -0.267], [2.827, 1.816, 0.267], [1.203, 4.345, 0.489], [5.111, 6.551, 0.489], [1.357, 2.582, 1.246], [4.298, 1.05, 1.246], [4.627, 4.682, 1.246], [1.687, 6.214, 1.246], [0.873, 0.713, 2.003], [4.781, 2.919, 2.003], [3.157, 5.448, 2.225], [0.494, 5.448, 2.76], [3.536, 0.713, 2.982], [2.119, 2.919, 2.982], [4.349, 6.214, 3.738], [1.965, 4.682, 3.738], [1.635, 1.05, 3.738], [4.019, 2.582, 3.738], [3.873, 4.344, 4.473], [2.464, 6.549, 4.532], [5.494, 1.815, 4.713], [2.823, 1.808, 5.238], [1.234, 4.334, 5.484], [5.158, 6.531, 5.45], [4.318, 1.018, 6.167], [1.374, 2.58, 6.221], [4.649, 4.708, 6.191], [1.759, 6.16, 6.343], [4.716, 2.953, 6.929], [0.846, 0.724, 7.028], [3.256, 5.473, 7.233], [0.525, 5.445, 7.761], [3.604, 0.75, 7.896], [1.961, 2.912, 8.028], [3.775, 2.56, 8.586], [4.281, 6.287, 8.596], [0.895, 1.419, 8.808], [0.85, 4.356, 9.28], [1.934, 7.052, 9.917], [2.48, 4.271, 10.251], [2.845, 1.718, 10.26], [5.181, 2.536, 10.772], [4.459, 5.583, 10.943], [2.558, 0.223, 11.039], [2.104, 2.965, 11.22], [0.701, 7.213, 11.199], [1.278, 1.105, 12.832], [1.07, 5.536, 13.107], [3.901, 0.358, 13.111], [3.284, 3.156, 13.169], [3.427, 5.528, 13.244], [0.326, 3.29, 13.228], [1.742, 3.918, 15.239], [2.72, 1.772, 15.203], [5.096, 1.904, 15.134], [5.682, 6.763, 15.144], [2.678, 6.782, 15.13], [4.496, 4.69, 15.197], [0.413, 3.269, 17.229], [0.983, 5.603, 17.22], [3.855, 0.324, 17.145], [3.4, 3.074, 17.2], [3.315, 5.476, 17.169], [1.284, 1.111, 17.245], [1.799, 3.919, 19.227], [2.634, 1.772, 19.2], [4.911, 1.926, 19.245], [5.745, 6.832, 19.234], [2.783, 6.728, 19.204], [4.533, 4.7, 19.259]]}}], "notes_on_the_results": {"notes": ["the search could add or remove atoms at the chemical potentials given, as if from a reservoir, and the interface energy includes what that gained; had the two crystals been their only source, with pure elements left over, the same cells would give 2.83 J/m², or less if those elements reacted in turn"]}, "run_times": ["structure search with the learned potential PET-MAD (131 atoms): 854 s on 16 vCPUs (AMD EPYC).", "r²SCAN relaxation in our DFT code (131 atoms): 433 s on 16 vCPUs (Intel Xeon).", "r²SCAN single point in our DFT code (131 atoms): 903 s on 16 vCPUs (Intel Xeon)."]}